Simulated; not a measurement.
{"material": "Ga(010) on MoSi₂(001) (molybdenum disilicide structure)", "family": "metal films on silicides and a germanide", "design": {"metal": "Ga(010)", "substrate": "MoSi2(001)"}, "interface": "Ga(010) on MoSi₂(001) (molybdenum disilicide structure)", "metal_structure": "α-gallium", "model": "A clean film on a clean face, at 0 K. It is strained to a common cell with at least six of its atoms to a layer, and never to a smaller one or a multiple of that, even where the two lattices match, so it usually meets the face at many different sites. The work of adhesion is the work to part them, or twice the metal's surface energy if that is less. The contact angle follows from it by the Young–Dupré equation.", "method": "r²SCAN+rVV10 with PAW at 450 eV, in the DFT code. The learned potential PET-MAD searched for the face's reconstruction and the film's placing, and DFT relaxed the lowest that it found, with the ceramic's lower half held and the film's outer layers rigid. There is no dipole correction. Each material's crystal and surface energy, and an insulator's band edges, were calculated once beforehand, and aren't among this design's timed runs.", "check_against_measurements": {"summary": "No measurement of wetting was found for these crystals, so the values are unchecked. On insulating oxides and halides, the same method's changes were 0.73 J/m² off, against 0.84 for predicting none.", "properties": {}}, "known_limit": "The work to part is the strained film's, while the metal's surface energy is the unstrained one. The contact angle, the cap on the work of adhesion and any interface energy therefore mix the two, and may be biased where the strain changes the film's area by over 5%, as it does in this cell. The size of that bias wasn't calculated.", "caution": "Some of these results are doubtful; see the notes after them.", "work_of_adhesion_J_per_m2": 2.24, "work_to_part_J_per_m2": 2.24, "work_to_part_before_sides_relax_J_per_m2": 2.51, "work_to_part_by_PET_MAD_J_per_m2": 1.46, "given_back_as_sides_relax_J_per_m2": {"film": 0.2, "ceramic": 0.07}, "contact_angle_degrees": 46, "metal_surface_energy_J_per_m2": 1.32, "ceramic_surface_energy_mean_of_both_faces_J_per_m2": 2.74, "first_layer_above_highest_ceramic_atom_angstrom": 1.96, "first_layer_to_nearest_ceramic_atom": {"Ga–Si": {"least_angstrom": 2.42, "mean_angstrom": 2.52, "film_atoms": 10, "film_atoms_near_the_least": 10, "near_means_within_angstrom": 0.35}, "Ga–Mo": {"least_angstrom": 2.84, "mean_angstrom": 3.44, "film_atoms": 10, "film_atoms_near_the_least": 4, "near_means_within_angstrom": 0.35}}, "in_the_top_angstrom_of_a_cell_of_the_bare_face": "1 Si", "area_angstrom2": 92.0, "film_principal_strains": [-0.0385, -0.045], "angle_as_laid_between_film_shortest_in_plane_bond_and_face_shortest_repeat_degrees": 6.9, "k_mesh": [3, 3, 1], "crystals": ["MoSi₂ is indexed in I4/mmm, with a = 3.197 Å, c = 7.811 Å, as DFT relaxed it. It started from the Crystallography Open Database's entry 1010282, which PET-MAD relaxed first.", "Ga is indexed in Cmce, with a = 4.461 Å, b = 7.564 Å, c = 4.491 Å, as DFT relaxed it."], "structure_relaxed_by_PET_MAD": {"cell_angstrom": [[9.59, 0.0, 0.0], [0.0, 9.59, 0.0], [0.0, 0.0, 32.584]], "elements": ["Si", "Si", "Si", "Si", "Si", "Si", "Si", "Si", "Si", "Mo", "Mo", "Mo", "Mo", "Mo", "Mo", "Mo", "Mo", "Mo", "Si", "Si", "Si", "Si", "Si", "Si", "Si", "Si", "Si", "Si", "Si", "Si", "Si", "Si", "Si", "Si", "Si", "Si", "Mo", "Mo", "Mo", "Mo", "Mo", "Mo", "Mo", "Mo", "Mo", "Si", "Si", "Si", "Si", "Si", "Si", "Si", "Si", "Si", "Si", "Si", "Si", "Si", "Si", "Si", "Si", "Si", "Si", "Mo", "Mo", "Mo", "Mo", "Mo", "Mo", "Mo", "Mo", "Mo", "Si", "Si", "Si", "Si", "Si", "Si", "Si", "Si", "Si", "Ga", "Ga", "Ga", "Ga", "Ga", "Ga", "Ga", "Ga", "Ga", "Ga", "Ga", "Ga", "Ga", "Ga", "Ga", "Ga", "Ga", "Ga", "Ga", "Ga", "Ga", "Ga", "Ga", "Ga", "Ga", "Ga", "Ga", "Ga", "Ga", "Ga", "Ga", "Ga", "Ga", "Ga", "Ga", "Ga", "Ga", "Ga", "Ga", "Ga", "Ga", "Ga", "Ga", "Ga", "Ga", "Ga", "Ga", "Ga", "Ga", "Ga", "Ga", "Ga", "Ga", "Ga", "Ga", "Ga", "Ga", "Ga", "Ga", "Ga"], "positions_angstrom": [[1.598, 1.599, 5.5], [1.598, 4.795, 5.5], [1.598, 7.992, 5.5], [4.795, 1.599, 5.5], [4.795, 4.795, 5.5], [4.795, 7.992, 5.5], [7.992, 1.599, 5.5], [7.992, 4.795, 5.5], [7.992, 7.992, 5.5], [0.0, 0.0, 6.724], [0.0, 3.197, 6.724], [0.0, 6.394, 6.724], [3.197, 0.0, 6.724], [3.197, 3.197, 6.724], [3.197, 6.394, 6.724], [6.394, 0.0, 6.724], [6.394, 3.197, 6.724], [6.394, 6.394, 6.724], [1.599, 1.599, 8.0], [1.599, 4.795, 8.0], [1.599, 7.992, 8.0], [4.795, 1.599, 8.0], [4.795, 4.795, 8.0], [4.795, 7.992, 8.0], [7.992, 1.599, 8.0], [7.992, 4.795, 8.0], [7.992, 7.992, 8.0], [0.0, 0.0, 9.302], [0.0, 3.197, 9.302], [0.0, 6.394, 9.302], [3.197, 0.0, 9.302], [3.197, 3.197, 9.302], [3.197, 6.394, 9.302], [6.394, 0.0, 9.302], [6.394, 3.197, 9.302], [6.394, 6.394, 9.302], [1.598, 1.598, 10.603], [1.598, 4.795, 10.603], [1.598, 7.992, 10.603], [4.795, 1.598, 10.603], [4.795, 4.795, 10.603], [4.795, 7.992, 10.603], [7.992, 1.598, 10.603], [7.992, 4.795, 10.603], [7.992, 7.992, 10.603], [-0.001, 0.001, 11.896], [-0.002, 3.203, 11.884], [-0.002, 6.395, 11.895], [3.194, 0.0, 11.887], [3.195, 3.198, 11.872], [3.202, 6.396, 11.88], [6.393, -0.002, 11.894], [6.394, 3.195, 11.884], [6.395, 6.395, 11.894], [1.594, 1.602, 13.183], [1.6, 4.803, 13.174], [1.597, 7.986, 13.202], [4.791, 1.594, 13.18], [4.804, 4.79, 13.174], [4.801, 7.998, 13.211], [7.996, 1.596, 13.198], [7.984, 4.802, 13.213], [7.993, 7.988, 13.241], [0.016, 0.012, 14.543], [0.014, 3.222, 14.428], [0.014, 6.381, 14.547], [3.18, 0.02, 14.44], [3.193, 3.201, 14.397], [3.219, 6.373, 14.414], [6.377, 0.009, 14.533], [6.371, 3.182, 14.432], [6.385, 6.374, 14.537], [1.64, 1.71, 15.749], [1.704, 4.771, 15.743], [1.691, 7.93, 15.73], [4.705, 1.665, 15.749], [4.748, 4.703, 15.75], [4.72, 7.997, 15.765], [8.021, 1.657, 15.711], [7.961, 4.725, 15.769], [7.981, 8.003, 15.761], [13.929, 10.712, 18.118], [7.923, 12.716, 17.734], [6.301, 16.301, 17.418], [11.733, 14.497, 18.148], [9.811, 18.903, 17.406], [6.689, 9.756, 17.396], [10.595, 12.016, 18.03], [9.265, 15.988, 17.428], [14.408, 14.13, 18.187], [12.71, 17.925, 17.758], [12.784, 12.519, 19.521], [7.09, 14.785, 19.414], [5.322, 18.254, 19.475], [10.84, 16.683, 19.403], [8.686, 10.685, 19.417], [6.047, 12.139, 19.447], [9.554, 14.03, 19.474], [7.961, 17.7, 19.276], [13.475, 16.1, 19.492], [11.623, 10.065, 19.427], [6.117, 11.582, 21.877], [9.953, 13.5, 21.877], [8.035, 17.336, 21.877], [13.79, 15.418, 21.877], [11.872, 9.664, 21.877], [14.422, 9.358, 21.877], [8.668, 11.276, 21.877], [6.75, 15.112, 21.877], [12.504, 13.194, 21.877], [10.586, 17.03, 21.877], [5.158, 13.5, 23.302], [8.994, 15.418, 23.302], [7.076, 9.664, 23.302], [12.83, 17.336, 23.302], [10.912, 11.582, 23.302], [13.463, 11.276, 23.302], [7.709, 13.194, 23.302], [5.791, 17.03, 23.302], [11.545, 15.112, 23.302], [9.627, 9.358, 23.302], [13.79, 10.623, 25.659], [8.035, 12.541, 25.659], [6.117, 16.377, 25.659], [11.872, 14.459, 25.659], [9.954, 18.295, 25.659], [6.75, 10.316, 25.659], [10.586, 12.234, 25.659], [8.668, 16.071, 25.659], [14.422, 14.152, 25.659], [12.504, 17.989, 25.659], [12.83, 12.541, 27.084], [7.076, 14.459, 27.084], [5.158, 18.295, 27.084], [10.912, 16.377, 27.084], [8.994, 10.623, 27.084], [5.791, 12.234, 27.084], [9.627, 14.152, 27.084], [7.709, 17.989, 27.084], [13.463, 16.071, 27.084], [11.545, 10.316, 27.084]]}, "structure_relaxed_by_DFT": {"cell_angstrom": [[9.59, 0.0, 0.0], [0.0, 9.59, 0.0], [0.0, 0.0, 32.584]], "elements": ["Si", "Si", "Si", "Si", "Si", "Si", "Si", "Si", "Si", "Mo", "Mo", "Mo", "Mo", "Mo", "Mo", "Mo", "Mo", "Mo", "Si", "Si", "Si", "Si", "Si", "Si", "Si", "Si", "Si", "Si", "Si", "Si", "Si", "Si", "Si", "Si", "Si", "Si", "Mo", "Mo", "Mo", "Mo", "Mo", "Mo", "Mo", "Mo", "Mo", "Si", "Si", "Si", "Si", "Si", "Si", "Si", "Si", "Si", "Si", "Si", "Si", "Si", "Si", "Si", "Si", "Si", "Si", "Mo", "Mo", "Mo", "Mo", "Mo", "Mo", "Mo", "Mo", "Mo", "Si", "Si", "Si", "Si", "Si", "Si", "Si", "Si", "Si", "Ga", "Ga", "Ga", "Ga", "Ga", "Ga", "Ga", "Ga", "Ga", "Ga", "Ga", "Ga", "Ga", "Ga", "Ga", "Ga", "Ga", "Ga", "Ga", "Ga", "Ga", "Ga", "Ga", "Ga", "Ga", "Ga", "Ga", "Ga", "Ga", "Ga", "Ga", "Ga", "Ga", "Ga", "Ga", "Ga", "Ga", "Ga", "Ga", "Ga", "Ga", "Ga", "Ga", "Ga", "Ga", "Ga", "Ga", "Ga", "Ga", "Ga", "Ga", "Ga", "Ga", "Ga", "Ga", "Ga", "Ga", "Ga", "Ga", "Ga"], "positions_angstrom": [[1.598, 1.599, 5.5], [1.598, 4.795, 5.5], [1.598, 7.992, 5.5], [4.795, 1.599, 5.5], [4.795, 4.795, 5.5], [4.795, 7.992, 5.5], [7.992, 1.599, 5.5], [7.992, 4.795, 5.5], [7.992, 7.992, 5.5], [0.0, 0.0, 6.724], [0.0, 3.197, 6.724], [0.0, 6.394, 6.724], [3.197, 0.0, 6.724], [3.197, 3.197, 6.724], [3.197, 6.394, 6.724], [6.394, 0.0, 6.724], [6.394, 3.197, 6.724], [6.394, 6.394, 6.724], [1.599, 1.599, 8.0], [1.599, 4.795, 8.0], [1.599, 7.992, 8.0], [4.795, 1.599, 8.0], [4.795, 4.795, 8.0], [4.795, 7.992, 8.0], [7.992, 1.599, 8.0], [7.992, 4.795, 8.0], [7.992, 7.992, 8.0], [0.0, 0.0, 9.302], [0.0, 3.197, 9.302], [0.0, 6.394, 9.302], [3.197, 0.0, 9.302], [3.197, 3.197, 9.302], [3.197, 6.394, 9.302], [6.394, 0.0, 9.302], [6.394, 3.197, 9.302], [6.394, 6.394, 9.302], [1.598, 1.598, 10.603], [1.598, 4.795, 10.603], [1.598, 7.992, 10.603], [4.795, 1.598, 10.603], [4.795, 4.795, 10.603], [4.795, 7.992, 10.603], [7.992, 1.598, 10.603], [7.992, 4.795, 10.603], [7.992, 7.992, 10.603], [0.002, -0.002, 11.904], [-0.001, 3.197, 11.903], [0.001, 6.391, 11.903], [3.195, -0.003, 11.904], [3.197, 3.195, 11.884], [3.2, 6.393, 11.893], [6.393, -0.001, 11.903], [6.395, 3.192, 11.898], [6.394, 6.392, 11.901], [1.602, 1.598, 13.208], [1.598, 4.791, 13.199], [1.604, 7.984, 13.226], [4.79, 1.592, 13.205], [4.804, 4.786, 13.196], [4.797, 7.995, 13.228], [7.999, 1.595, 13.223], [7.987, 4.791, 13.232], [7.992, 7.986, 13.249], [0.026, -0.006, 14.563], [0.013, 3.209, 14.482], [0.005, 6.368, 14.566], [3.195, 0.01, 14.49], [3.196, 3.197, 14.409], [3.218, 6.369, 14.444], [6.384, 0.009, 14.554], [6.379, 3.186, 14.465], [6.382, 6.375, 14.555], [1.65, 1.671, 15.759], [1.698, 4.774, 15.766], [1.69, 7.899, 15.751], [4.738, 1.672, 15.773], [4.74, 4.719, 15.777], [4.737, 7.982, 15.773], [8.012, 1.634, 15.724], [7.939, 4.756, 15.787], [7.976, 7.988, 15.762], [13.917, 10.791, 18.125], [7.967, 12.732, 17.699], [6.29, 16.259, 17.404], [11.75, 14.569, 18.144], [9.817, 18.949, 17.384], [6.671, 9.751, 17.398], [10.556, 12.128, 17.968], [9.328, 15.992, 17.398], [14.388, 14.111, 18.192], [12.727, 18.053, 17.711], [12.7, 12.523, 19.525], [7.068, 14.798, 19.415], [5.289, 18.301, 19.44], [10.826, 16.81, 19.389], [8.662, 10.681, 19.413], [6.076, 12.182, 19.458], [9.548, 14.113, 19.5], [7.917, 17.636, 19.243], [13.436, 16.142, 19.46], [11.523, 10.122, 19.43], [6.108, 11.602, 21.882], [9.944, 13.521, 21.882], [8.026, 17.357, 21.882], [13.78, 15.439, 21.882], [11.862, 9.684, 21.882], [14.413, 9.378, 21.882], [8.659, 11.296, 21.882], [6.741, 15.132, 21.882], [12.495, 13.214, 21.882], [10.577, 17.05, 21.882], [5.149, 13.521, 23.307], [8.985, 15.439, 23.307], [7.067, 9.684, 23.307], [12.821, 17.357, 23.307], [10.903, 11.602, 23.307], [13.454, 11.296, 23.307], [7.7, 13.214, 23.307], [5.782, 17.05, 23.307], [11.536, 15.132, 23.307], [9.618, 9.378, 23.307], [13.78, 10.644, 25.664], [8.026, 12.562, 25.664], [6.108, 16.398, 25.664], [11.862, 14.48, 25.664], [9.944, 18.316, 25.664], [6.741, 10.337, 25.664], [10.577, 12.255, 25.664], [8.659, 16.091, 25.664], [14.413, 14.173, 25.664], [12.495, 18.009, 25.664], [12.821, 12.562, 27.089], [7.067, 14.48, 27.089], [5.149, 18.316, 27.089], [10.903, 16.398, 27.089], [8.985, 10.644, 27.089], [5.782, 12.255, 27.089], [9.618, 14.173, 27.089], [7.7, 18.009, 27.089], [13.454, 16.091, 27.089], [11.536, 10.337, 27.089]]}, "notes_on_the_results": {"warnings": ["Ga(010) is a costly face of α-Ga (1.32 J/m², against 0.75 for (100) by the same method), so it overstates how strongly gallium can hold."]}, "run_times": ["search of a film's placings with PET-MAD (141 atoms): 117 s on 16 vCPUs (AMD EPYC).", "r²SCAN+rVV10 relaxation of a slab, 5 runs (60 to 141 atoms): 74 to 771 s each on 16 vCPUs (AMD EPYC, Intel Xeon)."]}